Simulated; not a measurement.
{"material": "amorphous SiO₂/largely crystalline HfO₂ with an oxide layer of 75% Lu and 25% Ga", "family": "dipole layers between amorphous silica and largely crystalline hafnia", "design": {"dopant": "Ga", "codopant": "Lu", "share": 75}, "added_cations_1e14_per_cm2": {"Ga": 1.81, "Lu": 5.44}, "method": "Learned potentials made this structure. NEP89 quenched the two films, and PET-MAD relaxed them, and then, with every mass set to 25 u, melted the middle of the stack at 5000 K, held it at 3200 K for 4.5 ps, cooled it to 1400 K in 9 ps and then to 100 K, and relaxed it. r²SCAN at 500 eV (PAW, Γ point, dipole correction) then relaxed it for up to 12 steps, towards 0.12 eV/Å. Atoms tagged 0 stayed where the potentials put them, and those tagged 2 moved as one body. The undoped stacks' and crystalline oxides' values were calculated beforehand in the DFT code, with the same PAW files. A threshold shift is the vacuum step of a blank, which is the same stack with a layer of HfO₂, less this stack's.", "check_against_measurements": "This method missed its check: for six elements, differences between mean shifts were 0.32 V off, where 0.25 was allowed and predicting no change gives 0.44. That supports a large change's direction, and not its size. The other quantities are unchecked. No measured shift was compared for Ga. No measured shift was compared for Lu.", "limits": "There is no silicon channel, gate metal or fixed charge, and the layer was put at the interface by hand. The potentials have no explicit long-range electrostatics. PET-MAD's energies favour large dipoles more than r²SCAN's do, so it probably exaggerates differences between layers. The slab's free faces can set its gap. The melt's height is fixed by an assumed volume for each oxide, which the added thickness mostly repeats.", "note": "This is one small glass. Its step scatters from glass to glass by 0.6 to 1.2 V, depending on the layer, so only the mean of many is a prediction. A state's shares are as the DFT code divides it among the atoms, and another division would give other shares.", "zero_of_the_shifts": "The blank only adds HfO₂ to HfO₂, which should shift nothing, yet its vacuum step lies 0.26 ± 0.05 V from that of the stack with no layer, for an unknown cause. So the zero of these shifts is unsure by about that much, and those from the blank were mostly more negative than the measured ones. This layer's mean shift is negative from the blank and positive from the stack with no layer, so the calculation doesn't show which way it moves a threshold.", "threshold_shift_of_all_cells_V": {"mean": -0.138, "standard_error": 0.07, "cells": 128, "mean_from_the_stack_with_no_layer": 0.127}, "r2SCAN": {"vacuum_step_hafnia_less_silica_eV": -2.3, "slab_gap_eV": 3.831, "highest_filled_state_shares": {"O": 0.93, "Si": 0.0, "Hf": 0.03, "Ga": 0.0, "Lu": 0.04}, "lowest_empty_state_shares": {"O": 0.4, "Si": 0.0, "Hf": 0.57, "Ga": 0.0, "Lu": 0.04}, "threshold_shift_V": 1.197, "largest_force_left_eV_per_angstrom": 0.358, "dopants": {"Ga": {"effective_coordination_number": 3.45, "oxygen_bond_angstrom": 1.796, "share_of_its_oxygens_on_Si": 0.71, "share_of_its_oxygens_on_Hf": 0.29}, "Lu": {"effective_coordination_number": 5.26, "oxygen_bond_angstrom": 2.223, "share_of_its_oxygens_on_Si": 0.25, "share_of_its_oxygens_on_Hf": 0.82}}, "Si_O_Si_bridges": 40, "oxygens_on_one_Si": 16, "O_O_bonds": 0}, "structure_from_the_learned_potentials": {"cell_angstrom": [10.5, 10.5, 29.0], "elements": "O Si O Si O O Si Si O Si O Si O O O O Si O O O O Si Si O O O Si O O O O O Si O O O O Si O O O O Si O O Si Si Si O O O Si O O Si O O O O O O Si Si O O O O O Si Si Si Si O O O O O Hf O Hf O Hf O O O O Hf O O O Hf O O O Hf Hf O O O O O Hf O O O Hf O O O O O Hf Hf Hf Hf Hf Hf O O Hf O O O O Hf Hf O Hf O O Hf O Hf O O O O Hf Hf Hf O O O O Ga O O Lu O Lu O O O Lu O O Ga Lu Lu Lu O O O O", "tags": "11000111100000111010100001100110101010001001010000001100100111111111110012121112111122121221121111122122122212211212212221221212222211112212121111111111111111111111", "positions_angstrom": [[5.419, 9.61, 11.98], [10.206, 4.767, 14.104], [5.775, 4.204, 5.592], [0.482, 7.724, 6.235], [7.397, 4.171, 7.602], [2.651, 3.559, 9.965], [5.565, 0.173, 10.675], [4.096, 8.554, 14.911], [10.318, 3.17, 14.316], [7.151, 4.893, 6.155], [1.87, 5.605, 8.471], [2.647, 4.184, 8.481], [4.549, 8.046, 6.493], [10.038, 4.964, 7.467], [6.836, 2.753, 9.696], [7.107, 5.195, 10.318], [6.425, 6.569, 9.878], [0.224, 9.252, 5.691], [7.633, 7.656, 9.712], [6.677, 8.81, 7.606], [7.284, 1.597, 14.588], [1.114, 0.074, 6.144], [10.056, 5.0, 5.836], [2.691, 8.866, 8.396], [0.391, 0.531, 7.512], [2.386, 5.675, 11.402], [3.262, 4.262, 11.294], [0.072, 7.45, 7.811], [1.223, 1.496, 5.362], [10.461, 5.912, 10.077], [0.553, 7.568, 12.013], [8.544, 4.627, 5.331], [2.983, 9.522, 9.845], [0.797, 4.043, 5.355], [2.187, 1.94, 14.715], [3.434, 2.932, 5.646], [6.907, 10.24, 9.885], [5.918, 7.465, 7.124], [4.088, 4.281, 7.746], [10.306, 6.548, 5.353], [4.947, 7.816, 16.124], [8.363, 1.619, 7.697], [0.286, 5.98, 8.491], [0.107, 5.081, 12.581], [2.669, 10.062, 6.197], [6.396, 3.824, 10.881], [9.507, 0.617, 8.319], [7.537, 9.067, 8.952], [5.611, 6.534, 8.416], [2.092, 7.518, 6.183], [8.942, 9.605, 8.424], [4.738, 3.371, 6.549], [6.919, 3.602, 12.426], [9.755, 1.133, 9.841], [7.131, 2.637, 8.086], [1.788, 3.089, 7.609], [8.648, 5.171, 14.376], [5.706, 2.26, 7.32], [6.842, 6.506, 6.187], [4.843, 4.348, 10.948], [4.329, 10.417, 9.669], [9.839, 8.336, 12.8], [4.608, 8.164, 11.908], [5.498, 7.091, 11.117], [4.367, 7.785, 13.465], [3.287, 8.419, 11.013], [2.522, 8.375, 15.317], [1.797, 10.434, 10.374], [0.695, 2.142, 15.279], [0.797, 6.049, 11.481], [1.808, 2.898, 5.971], [3.081, 8.616, 6.831], [7.314, 9.232, 18.766], [1.99, 9.041, 23.665], [7.265, 0.812, 17.295], [5.49, 9.039, 23.661], [1.46, 7.899, 19.783], [0.173, 9.354, 19.263], [4.282, 3.756, 17.516], [3.741, 2.642, 23.227], [9.995, 9.914, 12.435], [3.792, 4.209, 19.352], [8.707, 2.618, 19.123], [2.217, 5.432, 20.131], [3.743, 4.111, 21.836], [7.242, 4.11, 21.845], [7.015, 3.883, 14.39], [1.999, 6.598, 23.609], [10.013, 8.102, 14.448], [0.24, 4.114, 21.848], [7.239, 2.637, 23.232], [6.976, 3.865, 16.678], [5.574, 4.924, 20.003], [8.989, 6.597, 23.616], [3.42, 7.372, 19.613], [7.345, 4.142, 18.778], [10.241, 0.854, 15.453], [8.363, 7.748, 12.584], [9.404, 7.794, 19.462], [1.994, 3.79, 23.657], [7.244, 1.385, 21.645], [3.586, 0.68, 19.382], [3.748, 6.639, 21.651], [0.232, 1.388, 21.65], [0.548, 4.356, 18.67], [5.493, 5.228, 22.133], [0.238, 9.36, 21.851], [7.243, 6.638, 21.654], [0.888, 2.941, 16.695], [3.738, 9.359, 21.844], [8.988, 3.788, 23.665], [0.228, 6.176, 19.502], [8.332, 0.326, 15.688], [3.741, 7.89, 23.238], [1.595, 4.826, 16.862], [0.24, 7.893, 23.244], [8.99, 5.229, 22.141], [0.182, 9.346, 17.293], [5.491, 1.345, 23.597], [7.24, 7.89, 23.241], [3.739, 1.384, 21.645], [9.238, 0.156, 19.989], [7.242, 9.357, 21.847], [5.491, 6.595, 23.61], [7.377, 0.876, 19.359], [0.238, 2.641, 23.235], [5.482, 0.161, 20.028], [5.491, 10.473, 22.128], [0.242, 6.64, 21.659], [8.988, 9.041, 23.669], [1.988, 10.477, 22.134], [5.487, 3.787, 23.658], [0.758, 7.976, 15.99], [7.585, 9.096, 15.363], [3.428, 5.993, 18.104], [5.384, 7.72, 19.482], [1.988, 1.349, 23.602], [8.988, 10.477, 22.135], [7.375, 7.346, 19.528], [1.993, 5.23, 22.135], [6.119, 2.536, 18.998], [8.986, 1.346, 23.608], [4.345, 0.691, 17.578], [6.122, 5.62, 14.643], [3.272, 3.399, 14.403], [0.737, 6.621, 17.5], [3.138, 4.864, 15.515], [5.41, 9.244, 17.762], [2.653, 2.55, 19.408], [5.556, 2.203, 16.821], [5.509, 1.52, 11.512], [7.028, 6.12, 17.999], [1.625, 0.218, 19.926], [5.472, 1.004, 13.541], [8.798, 5.352, 19.973], [3.051, 3.442, 12.63], [0.157, 0.108, 10.953], [0.349, 2.403, 19.537], [7.646, 7.208, 14.419], [5.082, 5.615, 16.551], [4.603, 10.074, 14.798], [3.458, 9.18, 18.745], [0.568, 5.579, 15.233], [5.053, 2.836, 14.688]]}, "structure_after_r2SCAN": {"cell_angstrom": [10.5, 10.5, 29.0], "elements": "O Si O Si O O Si Si O Si O Si O O O O Si O O O O Si Si O O O Si O O O O O Si O O O O Si O O O O Si O O Si Si Si O O O Si O O Si O O O O O O Si Si O O O O O Si Si Si Si O O O O O Hf O Hf O Hf O O O O Hf O O O Hf O O O Hf Hf O O O O O Hf O O O Hf O O O O O Hf Hf Hf Hf Hf Hf O O Hf O O O O Hf Hf O Hf O O Hf O Hf O O O O Hf Hf Hf O O O O Ga O O Lu O Lu O O O Lu O O Ga Lu Lu Lu O O O O", "tags": "11000111100000111010100001100110101010001001010000001100100111111111110012121112111122121221121111122122122212211212212221221212222211112212121111111111111111111111", "positions_angstrom": [[5.45, 9.324, 11.922], [10.282, 4.534, 13.945], [5.775, 4.204, 5.592], [0.482, 7.724, 6.235], [7.397, 4.171, 7.602], [2.704, 3.517, 9.936], [5.564, 0.05, 10.746], [4.028, 8.18, 14.822], [10.478, 2.942, 14.124], [7.151, 4.893, 6.155], [1.87, 5.605, 8.471], [2.647, 4.184, 8.481], [4.549, 8.046, 6.493], [10.038, 4.964, 7.467], [6.818, 2.671, 9.687], [7.157, 5.134, 10.238], [6.47, 6.512, 9.831], [0.224, 9.252, 5.691], [7.635, 7.642, 9.694], [6.677, 8.81, 7.606], [7.577, 1.359, 14.541], [1.114, 0.074, 6.144], [10.056, 5.0, 5.836], [2.691, 8.866, 8.396], [0.391, 0.531, 7.512], [2.456, 5.613, 11.363], [3.309, 4.178, 11.281], [0.072, 7.45, 7.811], [1.223, 1.496, 5.362], [10.475, 5.928, 10.07], [0.648, 7.449, 12.077], [8.544, 4.627, 5.331], [2.955, 9.471, 9.864], [0.797, 4.043, 5.355], [2.291, 1.526, 14.458], [3.434, 2.932, 5.646], [6.888, 10.203, 9.895], [5.918, 7.465, 7.124], [4.088, 4.281, 7.746], [10.306, 6.548, 5.353], [4.905, 7.369, 15.962], [8.363, 1.619, 7.697], [0.286, 5.98, 8.491], [0.139, 4.914, 12.438], [2.669, 10.062, 6.197], [6.474, 3.778, 10.848], [9.507, 0.617, 8.319], [7.537, 9.067, 8.952], [5.611, 6.534, 8.416], [2.092, 7.518, 6.183], [8.942, 9.605, 8.424], [4.738, 3.371, 6.549], [7.121, 3.47, 12.304], [9.76, 1.128, 9.841], [7.131, 2.637, 8.086], [1.788, 3.089, 7.609], [8.731, 4.915, 14.3], [5.706, 2.26, 7.32], [6.842, 6.506, 6.187], [4.909, 4.21, 11.027], [4.287, 10.398, 9.782], [9.788, 8.116, 12.684], [4.564, 7.937, 11.816], [5.49, 6.879, 11.074], [4.3, 7.497, 13.351], [3.274, 8.278, 10.933], [2.456, 8.007, 15.212], [1.738, 10.299, 10.453], [0.83, 1.841, 15.036], [0.866, 5.959, 11.443], [1.808, 2.898, 5.971], [3.081, 8.616, 6.831], [7.25, 8.773, 18.489], [1.941, 8.603, 23.443], [7.325, 0.364, 17.073], [5.442, 8.601, 23.439], [1.406, 7.516, 19.586], [0.088, 8.926, 19.025], [4.416, 3.362, 17.378], [3.692, 2.203, 23.005], [9.804, 9.691, 12.296], [3.77, 3.806, 19.151], [8.749, 2.151, 18.904], [2.164, 5.022, 19.92], [3.694, 3.673, 21.614], [7.194, 3.672, 21.623], [7.167, 3.512, 14.256], [1.95, 6.16, 23.388], [9.826, 7.931, 14.364], [0.191, 3.676, 21.626], [7.191, 2.199, 23.01], [7.092, 3.435, 16.528], [5.534, 4.511, 19.811], [8.941, 6.159, 23.394], [3.348, 6.96, 19.384], [7.399, 3.681, 18.569], [10.36, 0.57, 15.216], [8.422, 7.348, 12.355], [9.334, 7.364, 19.256], [1.945, 3.352, 23.435], [7.196, 0.947, 21.424], [3.533, 0.247, 19.179], [3.7, 6.201, 21.429], [0.184, 0.95, 21.428], [0.516, 3.973, 18.427], [5.444, 4.79, 21.911], [0.189, 8.921, 21.629], [7.195, 6.199, 21.432], [1.058, 2.634, 16.446], [3.69, 8.921, 21.622], [8.94, 3.35, 23.443], [0.179, 5.761, 19.284], [8.509, -0.088, 15.515], [3.693, 7.452, 23.016], [1.668, 4.511, 16.647], [0.191, 7.455, 23.023], [8.942, 4.791, 21.919], [-0.046, 8.993, 17.042], [5.443, 0.907, 23.375], [7.192, 7.451, 23.019], [3.691, 0.946, 21.423], [9.168, -0.328, 19.798], [7.194, 8.919, 21.625], [5.443, 6.157, 23.389], [7.355, 0.414, 19.136], [0.19, 2.203, 23.013], [5.441, -0.282, 19.811], [5.443, 10.035, 21.906], [0.194, 6.202, 21.437], [8.94, 8.602, 23.447], [1.94, 10.038, 21.912], [5.439, 3.349, 23.436], [0.676, 7.589, 15.796], [7.351, 9.053, 14.662], [3.353, 5.556, 17.874], [5.306, 7.301, 19.271], [1.94, 0.911, 23.38], [8.94, 10.039, 21.913], [7.293, 6.919, 19.311], [1.945, 4.792, 21.913], [6.19, 2.105, 18.833], [8.938, 0.908, 23.386], [4.356, 0.349, 17.429], [6.174, 5.221, 14.513], [3.448, 2.936, 14.225], [0.712, 6.298, 17.339], [3.223, 4.412, 15.361], [5.329, 8.871, 17.525], [2.663, 2.139, 19.196], [5.632, 1.791, 16.637], [5.613, 1.259, 11.747], [6.988, 5.699, 17.798], [1.546, -0.184, 19.67], [5.872, 0.321, 13.63], [8.772, 4.901, 19.767], [2.968, 3.364, 12.58], [0.076, 0.023, 10.931], [0.372, 2.014, 19.326], [7.542, 6.918, 14.138], [5.135, 5.209, 16.385], [4.562, 9.684, 14.856], [3.386, 8.768, 18.492], [0.657, 5.394, 15.042], [5.214, 2.355, 14.524]]}, "run_times": ["melt and quench of 2 cells with the learned potential PET-MAD, 64 runs (164 atoms): 2,304 to 6,166 s each on 4 vCPUs (AMD EPYC, Intel Xeon).", "r²SCAN relaxation, 128 runs (164 atoms): 111 to 1,505 s each on 16 vCPUs (AMD EPYC, Intel Xeon).", "HSE06 single point, 4 runs (164 atoms): 470 to 1,416 s each on 16 vCPUs (AMD EPYC, Intel Xeon)."]}